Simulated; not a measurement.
{"formula": "PdCu3Zn4", "space_group": "I4/mmm", "property": "relaxed structure and formation energy", "method": {"name": "r²SCAN", "program": "dft", "known_error": "On alloys and other crystals with few anions or none in our tests, it missed measured formation enthalpies by 0.05 eV per atom and volumes by 1.5% on average. Its competing phases and elements may have used any of our builds. Put on one zero, their energies agreed within 0.13 meV per atom in nine of ten, but about one magnetic run in fifty ended in another state."}, "notes": ["A learned potential took the relaxation's first steps, and DFT finished it. No distortion of lower symmetry was looked for, except any that an order of spins or orbitals brings, so the crystal may be unstable against one.", "The hull is built from a list of measured and predicted phases of these elements, in the same method. Most of those were relaxed by a learned potential and then loosely by DFT, which in a few left the potential's cell as it was.", "In our tests the cohesive energies of 22 transition metals missed by 0.4 eV per atom on average, and a compound carries its elements' errors in proportion.", "The states at the Fermi level are averaged over about 0.1 eV.", "A label such as Cu1 counts that element's sites, in the structure's order.", "The formation energy is relative to fcc Pd (ferromagnetic in r²SCAN, unlike the real metal; the moments lower that metal by about 10 meV per Pd atom), fcc Cu and hcp Zn.", "Our list of phases has no other structure of this formula, so none was compared."], "structure": {"cell": {"a": 3.916, "c": 13.442}, "sites": [["Pd", "2a", 0, 0, 0], ["Cu", "2b", 0, 0, 0.5], ["Cu", "4e", 0, 0, 0.2477], ["Zn", "8g", 0, 0.5, 0.1284]], "relaxed_in": "r²SCAN", "before_relaxation": {"source": "a calculated one from the Alexandria database", "space_group": "I4/mmm", "cell": {"a": 3.883, "c": 14.287}, "sites": [["Pd", "2a", 0, 0, 0], ["Cu", "2b", 0, 0, 0.5], ["Cu", "4e", 0, 0, 0.2483], ["Zn", "8g", 0, 0.5, 0.1277]]}}, "values": {"formation_energy_eV_per_atom": -0.22, "energy_above_hull_meV_per_atom": 11, "cohesive_energy_eV_per_atom": 2.93, "band_gap_eV": 0.0, "states_at_fermi_level_per_eV_per_atom": 0.24, "unenhanced_sommerfeld_coefficient_mJ_per_K2_per_mol_of_atoms": 0.57, "density_g_per_cm3": 9.0, "volume_Å3_per_atom": 12.88, "magnetic_order": "none", "dimensions_of_bonding": 3, "is_polar": false, "nearest_neighbours_Å": {"Cu–Zn": 2.53, "Pd–Zn": 2.61}, "neighbours": {"Pd": "8 Zn at 2.61 Å and 4 Cu at 2.77 Å [cuboctahedron]", "Cu1": "8 Zn at 2.61 Å and 4 Pd at 2.77 Å [cuboctahedron]", "Cu2": "8 Zn (4 at 2.53 and 4 at 2.57 Å) and 4 Cu at 2.77 Å [cuboctahedron]", "Zn": "6 Cu (2 at 2.53, 2 at 2.57 and 2 at 2.61 Å), 2 Pd at 2.61 Å and 4 Zn at 2.77 Å [cuboctahedron]"}, "shortest_distances_of_other_pairs_Å": {"Pd–Pd": 3.92}, "lowest_mixture_of_other_formulas": [{"formula": "Cu5Zn8", "space_group": "I-43m", "share_of_atoms": 0.513, "formation_energy_eV_per_atom": -0.126, "structure_is_from": "the Materials Project"}, {"formula": "PdZn", "space_group": "P4/mmm", "share_of_atoms": 0.25, "formation_energy_eV_per_atom": -0.596, "structure_is_from": "the Materials Project"}, {"formula": "Cu3Zn", "space_group": "Pm-3m", "share_of_atoms": 0.237, "formation_energy_eV_per_atom": -0.076, "structure_is_by_analogy": true}], "energy_above_that_mixture_meV_per_atom": 11}, "notes_on_the_results": {"notes": ["No lower state came from starting with parallel or opposed spins."]}, "run_times": {"relaxation_and_ground_state": ["The learned potential PET-MAD, first guess at the structure, which DFT may not use (8 atoms): 11 s on 4 vCPUs (AMD EPYC).", "r²SCAN single point, 9 runs: from 8 s (8 atoms, 400 k-points, light settings) to 23 s (16 atoms, 196 k-points, spin-polarised, light settings) on 4 vCPUs (AMD EPYC), summing to 1.8 min.", "r²SCAN single point, 2 runs (16 atoms, spin-polarised, light settings): 8 s (200 k-points) and 14 s (288 k-points) on 16 vCPUs (AMD EPYC).", "r²SCAN relaxation (8 atoms, 400 k-points, 6 steps): 12 s on 4 vCPUs (AMD EPYC).", "r²SCAN single point with band energies (8 atoms, 400 k-points, bands at 184 k-points): 20 s on 4 vCPUs (AMD EPYC).", "Together these used 16 vCPU-minutes."]}}